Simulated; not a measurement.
{"formula": "ZrSnF6", "space_group": "Cmme", "property": "dielectric response", "method": {"name": "r²SCAN perturbation theory for the field, and r²SCAN+rVV10 finite displacements for the vibrations, at 0 K", "program": "dft"}, "notes": ["The indices and the reflectance, at normal incidence, hold well below the gap and above the vibrations, and the polarisability is by Clausius and Mossotti's relation. A single permittivity is a mean over directions, and the single index and the reflectance follow from the mean electronic permittivity. The principal indices are listed lowest first, and the birefringence is their spread.", "Tensors have x along a and y in the plane of a and b, and a Born tensor is that of the atom at its site's listed position, with a row for each direction of the field. An element's sites are numbered in the structure's order.", "The listed frequencies are harmonic, at Γ and transverse, with each degenerate set given once, and a negative one is imaginary. Stability away from Γ wasn't calculated.", "The values leave out spin–orbit coupling.", "The remaining notes are on the crystal's structure and ground state.", "The gap of a halide in r²SCAN+rVV10 is typically 25 to 35% too narrow, by our tests."], "caution": "The crystal's structure or ground state is in some doubt; see the notes after the results.", "structure": {"cell": {"a": 7.385, "b": 11.405, "c": 5.23}, "sites": [["Zr", "4a", 0.25, 0, 0], ["Sn", "4g", 0, 0.25, 0.4847], ["F", "8m", 0, 0.0626, 0.8222], ["F", "16o", 0.1813, 0.1319, 0.2494]], "relaxed_in": "r²SCAN+rVV10", "starting_structure": "a guess, made by putting other elements into another crystal's structure, and relaxing or resizing it with learned potentials"}, "values": {"static_permittivity": null, "electronic_permittivity": 3.04, "ionic_permittivity": null, "refractive_index": 1.74, "principal_refractive_indices": [1.703, 1.759, 1.77], "birefringence": 0.067, "reflectance_below_the_gap": 0.074, "electronic_polarisability_Å3_per_formula_unit": 10.7, "static_permittivity_tensor": null, "electronic_permittivity_tensor": [[3.13, 0, 0], [0, 3.1, 0], [0, 0, 2.9]], "born_charges_e": [{"site": "Zr", "mean": 5.21, "tensor": [[5.27, 0, 0], [0, 5.46, 0], [0, 0, 4.92]]}, {"site": "Sn", "mean": 3.48, "tensor": [[3.4, 0, 0], [0, 3.83, 0], [0, 0, 3.21]]}, {"site": "F1", "mean": -1.37, "tensor": [[-1.86, 0, 0], [0, -1.13, 0.49], [0, 0.49, -1.1]]}, {"site": "F2", "mean": -1.49, "tensor": [[-1.24, 0.54, 0.53], [0.55, -1.75, -1.09], [0.44, -1.04, -1.48]]}], "infrared_active_frequencies_cm-1": [95, 117, 122, 129, 167, 172, 192, 196, 206, 314, 316, 344, 363, 380, 407, 413, 446], "permittivity_that_each_adds": null, "other_optical_frequencies_cm-1": [-51, -47, 80, 95, 108, 149, 168, 169, 172, 188, 198, 224, 225, 236, 245, 260, 295, 323, 325, 342, 375, 391, 403, 409, 450, 451, 554, 559], "highest_polar_longitudinal_frequency_cm-1": 600}, "ground_state": {"method": "r²SCAN+rVV10", "program": "dft", "energy_above_hull_meV_per_atom": 7, "magnetic_order": "none"}, "notes_on_the_results": {"notes": ["Light that passes straight through the layers has indices of 1.759 and 1.770, which differ by 0.010.", "The static permittivity is too unsure to count as a result. A vibration at Γ is imaginary, at 51i cm⁻¹, so in r²SCAN+rVV10 the crystal would distort, unless zero-point motion or heat holds it. The ions' response holds only at a minimum. Moving the atoms along the vibration at 51i cm⁻¹ would lower the space group to P2/c. As calculated, the static permittivity would be 18.3 along a, 20.9 along b and 11.5 along c, with a mean of 16.9.", "The lowest optical vibration's kinetic energy is 100% F, and the highest one's 100% F.", "By site, the lowest vibration's kinetic energy is 92% F2.", "The structure's symmetry forbids piezoelectricity.", "The remaining notes are on the crystal's structure and ground state.", "The crystal lies 7 meV per atom above another structure of this formula, a measured one (COD 1567866) in space group P2/c."], "on_the_method": {"known_error": "In our tests against measurements, in r²SCAN, electronic permittivities under 5, in transition metals' compounds, were typically 10% off (4 crystals)."}}, "run_times": {"this_property": ["r²SCAN+rVV10 finite-difference Γ-point phonons with their ground state (16 atoms, 54 k-points): 85 s on 16 vCPUs (Intel Xeon).", "r²SCAN DFPT permittivity and Born charges with their ground state (16 atoms, 54 k-points, further k-points of its own for the field's response): 28 s on 16 vCPUs (Intel Xeon).", "Together these used 30 vCPU-minutes."]}}